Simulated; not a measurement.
{"formula": "Y4SnBi3", "space_group": "Pm-3m", "property": "electric field gradients and quadrupole couplings", "method": {"name": "r²SCAN+rVV10", "program": "dft", "known_error": "In our tests on 74 crystals, 83 quadrupole couplings of various elements lay typically 10% from the measured ones, and within 25% four times in five, though small ones can be far off."}, "notes": ["The gradients are for atoms at rest. Vzz is the tensor's principal value of largest size. A coupling is the size of eQVzz/h, for the isotope's tabulated quadrupole moment Q (Stone, IAEA, INDC(NDS)-0833, 2021, and for Bi arXiv:2503.19488). A site's number counts its element's sites in the structure's order. The gradients are calculated with harder PAW data than usual, which can change the gradients at elements other than Bi by about a tenth.", "Spin–orbit coupling is left out, which can move the gradients at and beside Sn and Bi. In our tests it moved some heavy elements' by next to nothing, and Bi's in Bi₂Se₃ by over half."], "caution": "Some of these results are doubtful; see the notes after them.", "structure": {"cell": {"a": 6.27}, "sites": [["Y", "1a", 0, 0, 0], ["Y", "3c", 0, 0.5, 0.5], ["Sn", "1b", 0.5, 0.5, 0.5], ["Bi", "3d", 0.5, 0, 0]], "relaxed_in": "r²SCAN+rVV10", "starting_structure": "a calculated one from the Alexandria database"}, "values": {"sites": {"Y1": {"Vzz_1e21_V_per_m2": 0.0}, "Y2": {"Vzz_1e21_V_per_m2": -0.77, "asymmetry": 0.0}, "Sn": {"Vzz_1e21_V_per_m2": 0.0}, "Bi": {"Vzz_1e21_V_per_m2": -3.8, "asymmetry": 0.0, "Vzz_axis": "along ⟨100⟩ (towards a neighbouring Y)", "isotope": "209Bi", "quadrupole_coupling_size_MHz": 38.7, "highest_NQR_line_MHz": 6.46}}}, "ground_state": {"method": "r²SCAN+rVV10", "program": "dft", "energy_above_hull_meV_per_atom": 58, "magnetic_order": "none"}, "notes_on_the_results": {"notes": ["Among the atoms of Bi, Vzz lies along 3 different directions.", "By Löwdin's projections, Bi's p orbital along the axis of Vzz holds 1.33 electrons, and the two across it 1.30 each on average. These counts move charge from anions to cations, so they compare only between sites with like neighbours, and to about 0.03 electron. In our tests an imbalance of under 0.2 electron followed the gradient poorly.", "At Y2, a coarser mesh of k-points may change the gradient by up to a quarter, or by 0.04 × 10²¹ V/m² where it is small."]}, "run_times": {"this_property": ["r²SCAN+rVV10 single point with electric field gradients (8 atoms, 13×13×13 k-mesh, 800 eV cutoff): 26 s on 16 vCPUs (AMD EPYC).", "r²SCAN+rVV10 single point with electric field gradients (8 atoms, 686 k-points, 800 eV cutoff): 30 s on 4 vCPUs (AMD EPYC).", "r²SCAN+rVV10 single point (8 atoms, 500 k-points): 16 s on 4 vCPUs (AMD EPYC).", "Together these used 10 vCPU-minutes."]}}